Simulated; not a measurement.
{"formula": "NaV4O8", "space_group": "Cm", "property": "magnetic ordering temperature, exchange couplings and magnons", "method": {"name": "r²SCAN+U (U = 1 eV on V) fit to collinear orders' energies, with a classical Monte Carlo", "program": "The DFT code and UppASD 6.0.2", "known_error": "On oxides and fluorides with a U it was mostly too low, and came within a quarter of the measured ordering temperature for 7 of 9 in our first test but only 1 of 11 in a second, where it gave 0.1 to 2 times the measured one, and it was far too high for a ferromagnetic iodide."}, "notes": ["The Curie–Weiss temperature is much rougher than an ordering temperature, and can have the wrong sign where couplings compete.", "A coupling's neighbours are the number of such pairs that an atom of its first site has, on average.", "With a U the couplings and magnons may still be too strong. Classical spins order too low, which can hide that in the temperature.", "An element's sites are numbered as they come in the structure.", "The remaining notes are on the crystal's structure and ground state.", "In our tests on oxides, the gap in r²SCAN with a U missed measured ones by 0.5 eV on average, and was about as often too wide as too narrow.", "r²SCAN+U can choose the wrong magnetic order, or give one to a crystal that really has none."], "caution": "Some of these results are doubtful; see the notes after them.", "values": {"curie_temperature_K": 123, "mean_field_temperature_K": 221, "curie_weiss_temperature_K": 192, "model_keeps_the_order": true, "magnon_bandwidth_meV": 181, "spin_wave_stiffness_meV_Å2": 105, "exchange_stiffness_pJ_per_m": 1.4, "mean_spins_with_what_they_induce_μB": {"V1": 2.0, "V2": 1.0, "V3": 1.0, "V4": 1.0}, "chief_couplings": [{"pair": "V1–V4", "distance_Å": 2.93, "neighbours": 2, "J_meV": 6.3}, {"pair": "V1–V4", "distance_Å": 4.48, "neighbours": 1, "J_meV": 3.5}, {"pair": "V2–V3", "distance_Å": 2.96, "neighbours": 2, "J_meV": 2.1}, {"pair": "V1–V1", "distance_Å": 3.02, "neighbours": 2, "J_meV": -5.6}, {"pair": "V2–V2", "distance_Å": 3.02, "neighbours": 2, "J_meV": 5.3}, {"pair": "V4–V4", "distance_Å": 3.02, "neighbours": 2, "J_meV": 6.6}, {"pair": "V1–V3", "distance_Å": 3.42, "neighbours": 2, "J_meV": 25.4}, {"pair": "V3–V4", "distance_Å": 3.46, "neighbours": 2, "J_meV": 2.7}, {"pair": "V1–V2", "distance_Å": 3.46, "neighbours": 2, "J_meV": 6.8}, {"pair": "V1–V2", "distance_Å": 5.12, "neighbours": 1, "J_meV": 3.8}, {"pair": "V2–V4", "distance_Å": 3.49, "neighbours": 2, "J_meV": 3.2}]}, "structure": {"cell": {"a": 13.757, "b": 3.017, "c": 9.592, "beta": 133.4}, "sites": [["Na", "2a", 0, 0, 0], ["V", "2a", 0.0811, 0, 0.7455], ["V", "2a", 0.2693, 0, 0.4279], ["V", "2a", 0.5841, 0, 0.4281], ["V", "2a", 0.773, 0, 0.1032], ["O", "2a", 0.2161, 0, 0.5591], ["O", "2a", 0.2645, 0, 0.2294], ["O", "2a", 0.2709, 0, 0.9701], ["O", "2a", 0.58, 0, 0.6135], ["O", "2a", 0.5864, 0, 0.8984], ["O", "2a", 0.6276, 0, 0.278], ["O", "2a", 0.8863, 0, 0.5631], ["O", "2a", 0.9597, 0, 0.2854]], "relaxed_in": "r²SCAN+U (U = 1 eV on V)", "starting_structure": "a calculated one from the Alexandria database"}, "ground_state": {"method": "r²SCAN+U", "program": "dft", "energy_above_hull_meV_per_atom": 47, "magnetic_order": "ferromagnetic"}, "notes_on_the_results": {"notes": ["The couplings are from the energies of collinear orders, with the relaxed crystal held. 25 runs were made, in cells of up to 26 atoms, of which 1 is left out, for moments that changed their sizes or directions. The k-meshes have 72 to 135 points.", "They are fitted to E = −Σ J e·e over pairs of unit vectors, so a positive J favours parallel spins. There are 16 couplings, out to 5.2 Å, which take in those of longer bonds. Of the couplings, 5 are too small to tell from none, and taken as none. The fit has no separate term for 2 bonds within that reach, the shortest at 5.17 Å, so their couplings are either missing or taken in by others. The model lacks a coupling between spins two steps apart along a row of neighbours, at 6.0 Å, which no order in a merely doubled cell can show. The fit misses the energies by 0.59 meV per spin, where those energies span 47 meV per spin. So large a misfit could hide weak couplings that matter, so the results are rough.", "All of one atom's couplings add up to: V1 +73.0, V2 +38.8, V3 +60.4, V4 +41.0 meV.", "In the model this order is stable against every small turn, so no spiral, canting or other order lies lower. But the coupling that the model lacks, two steps along a row, can turn such an order into a spiral, and usually lowers the ordering temperature. So a spiral isn't ruled out for the crystal.", "The magnons are from linear spin-wave theory without anisotropy. Their stiffness is the geometric mean of three principal values that run from 62 to 170 meV Å².", "With the same couplings, quantum spins that all had one S would have mean-field and Curie–Weiss temperatures (S + 1)/S times as large as these classical ones. But the model's moments differ in size, and if the real spins do too, no such factor holds.", "The remaining notes are on the crystal's structure and ground state.", "Learned potentials relaxed some other structures of this formula and put them higher, and DFT didn't calculate them, so one may still be lower."]}, "run_times": {"this_property": ["r²SCAN+U single point, 8 runs (13 atoms, 135 k-points, spin-polarised): 45 to 72 s each on 4 vCPUs (Intel Xeon), summing to 7.5 min.", "r²SCAN+U single point, 17 runs (26 atoms, spin-polarised): from 22 s to 66 s (both of those: 72 k-points) on 16 vCPUs (Intel Xeon), summing to 12 min.", "UppASD, classical Heisenberg Monte Carlo temperature scan with the model's ground state and spin waves (4 spins and 17 couplings per cell, supercells of some thousands of spins): 18 s on 16 vCPUs (AMD EPYC).", "Together these used 3.9 vCPU-hours."]}}